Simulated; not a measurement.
{"material": "amorphous Co₅₉Y₂₅B₁₆", "nominal_atomic_percent": {"B": 16.0, "Co": 59.0, "Y": 25.0}, "how_its_cells_were_made": "The learned potential PET-OMat-S 1.0 cooled 4 melts of about 100 atoms (starting temperature 3100 to 3500 K) at 86 to 96 K/ps, with its pressure corrected to DFT's, to 45% of their starting temperature, and then to 300 K in a few ps. VASP, in r²SCAN at one k-point, with collinear spin from a ferromagnetic start, then relaxed each glass's atoms and volume at 0 K. So fast a quench leaves more disorder than a real glass has, and the composition may really crystallise or unmix.", "cell": "Number 1 of 4. One cell's values scatter about the glass's.", "atoms_in_the_cell": {"B": 16, "Co": 59, "Y": 25}, "structure": {"method": "A learned potential's quench, relaxed in r²SCAN by VASP.", "cubic_cell_side_angstrom": 11.356, "positions_angstrom": {"B": [[3.35, 10.83, 6.21], [4.1, 2.87, 8.31], [4.22, 0.31, 3.38], [9.51, 7.24, 0.24], [3.76, 1.76, 0.49], [6.2, 1.45, 10.03], [7.44, 5.16, 10.74], [4.13, 3.66, 0.76], [10.75, 10.25, 6.95], [0.52, 2.44, 11.29], [3.68, 8.81, 8.57], [1.1, 8.03, 2.73], [6.31, 5.43, 2.31], [6.73, 10.07, 5.54], [3.49, 5.24, 6.95], [6.83, 0.01, 10.79]], "Co": [[4.81, 6.38, 3.63], [8.2, 8.48, 1.1], [9.66, 8.59, 7.64], [9.68, 7.23, 9.39], [7.34, 3.36, 9.91], [2.72, 10.4, 8.02], [4.73, 4.23, 2.69], [5.76, 8.41, 4.79], [4.73, 2.76, 10.37], [4.01, 8.85, 6.52], [9.85, 0.37, 8.06], [4.98, 1.94, 2.1], [6.35, 9.37, 11.04], [8.39, 5.24, 8.75], [7.52, 7.19, 10.31], [5.0, 0.42, 11.31], [7.67, 6.11, 1.11], [10.66, 8.11, 1.78], [11.19, 5.55, 9.12], [11.16, 7.19, 4.0], [8.01, 0.08, 4.56], [3.05, 0.38, 1.79], [5.97, 2.24, 8.21], [1.38, 9.95, 6.1], [8.52, 10.29, 6.57], [7.11, 3.56, 2.57], [6.09, 4.19, 0.56], [0.33, 2.82, 2.33], [0.44, 4.17, 4.31], [3.85, 4.65, 4.96], [0.78, 0.75, 0.97], [6.54, 7.55, 2.68], [0.54, 0.7, 3.41], [6.86, 1.79, 0.59], [3.86, 1.34, 6.93], [2.53, 11.15, 4.38], [5.32, 8.09, 9.47], [9.42, 5.34, 10.85], [0.57, 10.8, 8.51], [7.59, 3.59, 7.27], [10.88, 0.74, 10.27], [4.91, 10.74, 5.0], [7.69, 1.42, 2.75], [3.59, 6.9, 8.01], [0.15, 6.61, 11.23], [2.72, 3.41, 6.89], [5.09, 3.77, 6.66], [4.7, 6.63, 5.95], [10.29, 11.01, 5.06], [1.38, 10.01, 1.9], [0.12, 4.3, 0.12], [2.28, 2.9, 0.88], [10.86, 8.59, 5.75], [8.05, 1.29, 7.01], [8.1, 1.15, 9.47], [1.85, 7.84, 0.86], [1.36, 5.11, 7.49], [2.81, 7.3, 10.19], [0.43, 9.59, 3.89]], "Y": [[2.41, 4.64, 9.96], [2.69, 2.48, 3.81], [5.52, 5.17, 8.86], [0.13, 9.45, 10.92], [3.45, 9.82, 10.98], [5.64, 10.86, 8.15], [9.52, 2.44, 4.55], [3.56, 8.93, 3.22], [9.3, 2.7, 0.62], [6.31, 10.54, 2.25], [10.31, 3.08, 8.78], [0.9, 1.27, 6.4], [1.98, 5.46, 2.16], [7.08, 7.75, 7.33], [8.65, 9.89, 9.82], [4.91, 6.77, 0.54], [6.95, 5.19, 4.88], [5.93, 1.88, 4.9], [1.01, 7.92, 8.24], [10.17, 5.78, 6.41], [2.4, 1.3, 9.6], [9.72, 10.98, 2.0], [2.02, 6.78, 5.32], [9.87, 5.4, 2.49], [8.66, 8.54, 4.14]]}}, "density": {"method": "The volume that VASP's r²SCAN gave after the learned potential's quench.", "known_error": "Against 31 measured amorphous metals it was 3% high on average, and its root-mean-square error in a change was 9%.", "g_per_cm3": 6.66}}